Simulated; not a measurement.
{"material": "ScRh3C", "space_group": "Pm-3m (221)", "method": "Plane-wave PAW DFT in our DFT code, on a perfect, fully ordered crystal, which may really be disordered, or stable only at another pressure or temperature. The main method, r²SCAN, relaxed it at 0 K within its space group, and searched its primitive cell for a lower electronic or magnetic state. Its Fermi surface is in r²SCAN, PBEsol, LAK (the meta-GGA of Lebeda, Aschebrock and Kümmel), HSE06 and r²SCAN with spin–orbit coupling, all from that structure and any moments, with no further search. Spin–orbit coupling is left out unless it's named. The interpolated bands were cut into sheets at a row of energies, for a thermal mean at 295 K, and Chambers's formula was summed over the electrons' semiclassical orbits on them, without magnetic breakdown. Except in any section on phonons, the scattering isn't calculated. Every state is assumed to have either the same mean free path λ or the same relaxation time, whose size then cancels from the weak-field Hall coefficient. In r²SCAN and PBEsol the sheets are the program's coarser ones, since the run with the usual ones failed. The Hall tensors for assumed scattering in r²SCAN, PBEsol, LAK, HSE06 and r²SCAN with spin–orbit coupling, at 295 K, and any bands' parts of them, come instead from further runs, in which our own code summed the weak-field limit of Chambers's formula over the sheets' triangles, with no orbits. Those sheets were cut at the usual accuracy. In PBEsol, LAK and r²SCAN with spin–orbit coupling that sum took a denser row of energies, since its terms change sharply with energy.", "definitions": "The Hall tensor R is that of E = (R B) × J, and is negative for electrons. Its mean is a third of its trace. The Hall density is 1/|eR|, from that mean, and counts the carriers only for a single round pocket. ρλ is the resistivity times an equal path, and its mean is that of the mean conductivity. The Hall mobility is the size of the mean R over the mean resistivity, so in an anisotropic metal it mixes directions. It's left out where the anisotropy is extreme, or puts it above the mobility for every choice of axes. The ballistic conductance is per area of the named plane. x lies along a, y in the plane of a and b, and z at right angles to both.", "tests": "Our tests, as shares of a Hall tensor's largest component (or of 0.5e-10 m³/C, if that is more), for assumed scattering: in the main method, finer meshes and sheets moved about 4,000 metals' tensors at 0 K by a median 0.3%, about one in 100 by over 10%, and the worst by 56%. Our own sum over the triangles stands in for the orbits where the usual sheets failed, where ρλ differs over tenfold between directions, or where the tensors at 0 and 295 K lie very far apart. In PBEsol, VASP with BoltzTraP2 repeated 131 cells of up to 8 atoms within a median 2.5% for equal paths and 5% for equal times, though a tenth were over about 20% off, and the worst 73%. The finer settings moved the mean transverse magnetoresistance at 100 T nm by a median 0.3% of itself and up to 20%, where it's over 0.001%. HSE06's k-mesh is twice as coarse as the others', and neither it nor the phonons' meshes were tested.", "lab_check": "Our Hall coefficients missed their lab check, which was fixed beforehand for equal paths. In 15 nonmagnetic compounds at room temperature, two of them silicides and none an aluminide, the main method's differed from the measured ones by a median 59%, with one sign wrong, and 5 of 14 elements' signs were wrong too. For equal times the compounds' differed by 57%, with no sign wrong. With the phonons' own scattering they differed by 39%, with no sign wrong, in the 14 that gave a value. Most of the measurements are of films or were read off figures, and three doubtful ones were left out. Other studies of three of our worst misses, which we looked for only afterwards, differ from those used by up to tenfold and lie nearer to ours, so these figures may overstate our errors up to twofold.", "series": ["Crystals in Pm-3m with 1 C, 3 Rh and 1 X in the primitive cell: Hall coefficients"], "doubts": ["Some of these results are doubtful; see the notes after them."], "with_the_phonons'_scattering": {"method": "The linearised Boltzmann equation was solved at 295 K, at each functional's own 0 K lattice and without spin–orbit coupling, with harmonic phonons and their couplings from density-functional perturbation theory. It leaves out thermal expansion, anharmonicity, defects and all other scattering. The mean free path is ρλ over the resistivity, averaged over three axes.", "by_method": {"r²SCAN": {"Hall_coefficient_1e-10_m3_C": 225.0, "resistivity_uohm_cm": 83.6, "mean_free_path_nm": 20.7, "Hall_mobility_cm2_V_s": 270.0, "cell_lengths_A": [4.069, 4.069, 4.069]}}, "the_resistivity's_lab_check": "This method missed its lab check. At room temperature the main method differed from the measured phonon-limited resistivities of 10 compounds by a factor of 1.6 on average (7 too low). Studies of one compound can differ by 70%. It differed from 16 less certain values, most of which include defects' resistance, by a factor of 1.9 on average (15 too low)."}, "Hall_coefficient_at_295_K_for_assumed_scattering_1e-10_m3_C": {"r²SCAN": {"equal_mean_free_paths": 4.83, "equal_relaxation_times": 161.0}, "PBEsol": {"equal_mean_free_paths": 20.6, "equal_relaxation_times": 149.0}, "LAK": {"equal_mean_free_paths": -4.55, "equal_relaxation_times": 149.0}, "HSE06": {"equal_mean_free_paths": -8.8, "equal_relaxation_times": 234.0}, "r²SCAN with spin–orbit coupling": {"equal_mean_free_paths": 15.3, "equal_relaxation_times": 233.0}}, "its_mean_for_equal_paths": {"sign": "The methods disagree on its sign.", "range_across_methods_1e-10_m3_C": 29.4, "as_percent_of_their_mean_size": 270.0, "equal_times_give_the_opposite_sign_in": ["LAK", "HSE06"]}, "from_that_mean": {"r²SCAN": {"sign": "as of holes", "Hall_density_1e22_per_cm3": 1.29, "Hall_density_per_atom": 0.174, "Hall_mobility_for_each_nm_of_path_cm2_V_s": 0.278}, "PBEsol": {"sign": "as of holes", "Hall_density_1e22_per_cm3": 0.303, "Hall_density_per_atom": 0.0409, "Hall_mobility_for_each_nm_of_path_cm2_V_s": 1.3}, "r²SCAN with spin–orbit coupling": {"sign": "as of holes", "Hall_density_1e22_per_cm3": 0.409, "Hall_density_per_atom": 0.0551, "Hall_mobility_for_each_nm_of_path_cm2_V_s": 0.693}}, "by_band_in_r²SCAN_for_equal_paths": {"about": "The bands near the Fermi level, upwards in energy, but for those with next to no part. Two that a screw axis sticks together on a face of the zone count as one.", "bands": [{"percent_of_the_conductivity": 0.8, "part_of_the_mean_Hall_coefficient_1e-10_m3_C": 2.42}, {"percent_of_the_conductivity": 50.2, "part_of_the_mean_Hall_coefficient_1e-10_m3_C": 97.4}, {"percent_of_the_conductivity": 25.9, "part_of_the_mean_Hall_coefficient_1e-10_m3_C": -48.4}, {"percent_of_the_conductivity": 23.1, "part_of_the_mean_Hall_coefficient_1e-10_m3_C": -46.6}]}, "magnetoresistance": {"about": "The rise of the resistivity in a field, in % and to no finer than 0.001, for equal paths. It depends only on the field times the path. A mean is over fields and currents along x, y and z. These values have no lab check.", "transverse_mean": {"r²SCAN": {"100 T nm": 2.8, "1000 T nm": 110.0}, "PBEsol": {"100 T nm": 3.7, "1000 T nm": 120.0}, "LAK": {"100 T nm": 2.3, "1000 T nm": 110.0}, "HSE06": {"100 T nm": 2.9, "1000 T nm": 140.0}, "r²SCAN with spin–orbit coupling": {"100 T nm": 2.3, "1000 T nm": 110.0}}, "longitudinal_mean": {"r²SCAN": {"100 T nm": 0.49, "1000 T nm": 5.3}, "PBEsol": {"100 T nm": 1.1, "1000 T nm": 11.0}, "LAK": {"100 T nm": 0.29, "1000 T nm": 3.0}, "HSE06": {"100 T nm": 0.23, "1000 T nm": 1.3}, "r²SCAN with spin–orbit coupling": {"100 T nm": 0.23, "1000 T nm": 2.6}}}, "Fermi_surface": {"r²SCAN": {"rho_lambda_1e-16_ohm_m2": 174.0, "mean_speed_1e5_m_s": 3.36, "ballistic_conductance_1e15_S_m2": {"(001)": 0.0455, "(110)": 0.0414, "(111)": 0.0414}}, "PBEsol": {"rho_lambda_1e-16_ohm_m2": 158.0, "mean_speed_1e5_m_s": 2.9, "ballistic_conductance_1e15_S_m2": {"(001)": 0.0498, "(110)": 0.0458, "(111)": 0.0456}}, "LAK": {"rho_lambda_1e-16_ohm_m2": 171.0, "mean_speed_1e5_m_s": 3.59, "ballistic_conductance_1e15_S_m2": {"(001)": 0.0464, "(110)": 0.042, "(111)": 0.0421}}, "HSE06": {"rho_lambda_1e-16_ohm_m2": 251.0, "mean_speed_1e5_m_s": 3.59, "ballistic_conductance_1e15_S_m2": {"(001)": 0.0318, "(110)": 0.0286, "(111)": 0.0287}}, "r²SCAN with spin–orbit coupling": {"rho_lambda_1e-16_ohm_m2": 220.0, "mean_speed_1e5_m_s": 3.43, "ballistic_conductance_1e15_S_m2": {"(001)": 0.0362, "(110)": 0.0325, "(111)": 0.0326}}}, "at_0_K": {"Hall_coefficient_1e-10_m3_C": {"r²SCAN": {"equal_mean_free_paths": -53.2, "equal_relaxation_times": 216.0}, "PBEsol": {"equal_mean_free_paths": -41.5, "equal_relaxation_times": 253.0}, "LAK": {"equal_mean_free_paths": -46.8, "equal_relaxation_times": 184.0}, "HSE06": {"equal_mean_free_paths": -73.4, "equal_relaxation_times": 285.0}, "r²SCAN with spin–orbit coupling": {"equal_mean_free_paths": -52.0, "equal_relaxation_times": 316.0}}, "largest_change_of_a_component_with_finer_meshes_and_sheets_in_r²SCAN": {"equal_mean_free_paths": {"1e-10_m3_C": 0.12, "percent_of_the_largest_component": 0.2}, "equal_relaxation_times": {"1e-10_m3_C": 0.32, "percent_of_the_largest_component": 0.1}}}, "copper_calculated_likewise": {"Hall_coefficient_at_295_K_1e-10_m3_C": {"with_the_phonons'_scattering": {"r²SCAN": -0.399, "PBEsol": -0.389, "RPBE": -0.477}, "equal_mean_free_paths": {"r²SCAN": -0.357, "PBEsol": -0.358, "LAK": -0.35, "HSE06": -0.375}, "equal_relaxation_times": {"r²SCAN": -0.452, "PBEsol": -0.453, "LAK": -0.444, "HSE06": -0.472}}, "transverse_magnetoresistance_at_100_T_nm_percent": {"r²SCAN": 0.027, "PBEsol": 0.027, "LAK": 0.027, "HSE06": 0.028}}, "structure_in_r²SCAN": {"conventional_cell": {"lengths_A": [4.0694, 4.0694, 4.0694], "angles_deg": [90.0, 90.0, 90.0]}, "primitive_vectors_A": [[4.0694, 0.0, 0.0], [0.0, 4.0694, 0.0], [0.0, 0.0, 4.0694]], "fractional_sites": [["Sc", 0.0, 0.0, 0.0], ["Rh", 0.0, 0.5, 0.5], ["Rh", 0.5, 0.0, 0.5], ["Rh", 0.5, 0.5, 0.0], ["C", 0.5, 0.5, 0.5]]}, "notes_on_the_results": {"doubts": ["In r²SCAN, PBEsol, LAK, HSE06 and r²SCAN with spin–orbit coupling its Fermi surface is small, so a slight shift of its bands or slight doping could change these values greatly.", "In r²SCAN its bands' parts of the mean Hall coefficient for equal paths nearly cancel, so unequal scattering could change even its sign.", "In HSE06 the Hall tensor's terms change sharply with energy, which our row of energies may not resolve, so at 295 K it may be 10% off or more."]}, "run_times": ["r²SCAN relaxation of the crystal, with a search for lower electronic states, in our DFT code (5 atoms): 21 s on 32 vCPUs (AMD EPYC).", "r²SCAN Fermi sheets at 295 K, with their orbits in a magnetic field, in our DFT code, in which at least one calculation stopped for want of memory: 14 s on 16 vCPUs (Intel Xeon).", "r²SCAN Fermi sheets at 295 K, with their orbits in a magnetic field, in our DFT code (5 atoms): 13 s on 16 vCPUs (Intel Xeon).", "r²SCAN Fermi sheets at 0 K, with their orbits in a magnetic field, in our DFT code, 2 runs (5 atoms): 5 to 12 s each on 16 vCPUs (AMD EPYC, AMD EPYC 9755).", "PBEsol Fermi sheets at 295 K, with their orbits in a magnetic field, in our DFT code, in which at least one calculation stopped for want of memory: 14 s on 16 vCPUs (AMD EPYC).", "PBEsol Fermi sheets at 295 K, with their orbits in a magnetic field, in our DFT code (5 atoms): 33 s on 16 vCPUs (Intel Xeon).", "PBEsol Fermi sheets at 0 K, with their orbits in a magnetic field, in our DFT code (5 atoms): 4 s on 16 vCPUs (AMD EPYC 9R45).", "LAK Fermi sheets at 295 K, with their orbits in a magnetic field, in our DFT code (5 atoms): 126 s on 16 vCPUs (Intel Xeon).", "LAK Fermi sheets at 0 K, with their orbits in a magnetic field, in our DFT code (5 atoms): 13 s on 16 vCPUs (Intel Xeon).", "HSE06 Fermi sheets at 295 K, with their orbits in a magnetic field, in our DFT code (5 atoms): 27 s on 16 vCPUs (Intel Xeon).", "HSE06 Fermi sheets at 0 K, with their orbits in a magnetic field, in our DFT code (5 atoms): 34 s on 16 vCPUs (Intel Xeon).", "r²SCAN with spin–orbit coupling Fermi sheets at 295 K, with their orbits in a magnetic field, in our DFT code (5 atoms): 38 s on 16 vCPUs (Intel Xeon).", "r²SCAN with spin–orbit coupling Fermi sheets at 0 K, with their orbits in a magnetic field, in our DFT code (5 atoms): 9 s on 16 vCPUs (AMD EPYC).", "r²SCAN phonons and their Hall coefficient, in our DFT code (5 atoms): 2,543 s on 32 vCPUs (AMD EPYC 9755).", "r²SCAN Fermi sheets at 295 K, for the sum over their triangles, in our DFT code (5 atoms): 25 s on 16 vCPUs (AMD EPYC).", "PBEsol Fermi sheets at 295 K, for the sum over their triangles, in our DFT code, 2 runs (5 atoms): 66 to 78 s each on 16 vCPUs (Intel Xeon).", "LAK Fermi sheets at 295 K, for the sum over their triangles, in our DFT code, 2 runs (5 atoms): 34 to 406 s each on 16 vCPUs (Intel Xeon).", "HSE06 Fermi sheets at 295 K, for the sum over their triangles, in our DFT code (5 atoms): 39 s on 16 vCPUs (AMD EPYC).", "r²SCAN with spin–orbit coupling Fermi sheets at 295 K, for the sum over their triangles, in our DFT code, 2 runs (5 atoms): 51 to 57 s each on 16 vCPUs (AMD EPYC)."]}